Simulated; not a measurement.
{"formula": "Ce2MgCu2", "space_group": "P4/mbm", "property": "plasma frequency and Fermi velocity", "method": {"name": "r²SCAN", "program": "The DFT code and BoltzTraP2 26.3.1", "known_error": "In our tests on 28 metals, its plasma frequencies missed the measured ones by 13% in the median and were mostly too high, most of all in the magnets Fe and FeSn, at 1.7 and 2.6 times the measured."}, "notes": ["BoltzTraP2 interpolated the bands from 10987 irreducible k-points. The sums over the Fermi surface are at 300 K, without spin–orbit coupling. The plasma frequency is Drude's, unscreened. All electrons are taken to have one mean free path λ, which isn't calculated. Correlations that make electrons heavier are left out.", "These are the figures of the magnetic order that is given, and can change much with that order.", "Where Ce's 4f states lie at the Fermi level, their correlation can make the real velocity and plasma frequency far lower.", "The remaining notes are on the crystal's structure and ground state.", "r²SCAN leaves the 4f electron of trivalent Ce at the Fermi level, which can make an insulator a metal. A partly filled 4f shell has several states in r²SCAN, and a calculation can end in one that is up to 0.1 eV per atom above the lowest.", "r²SCAN can give a metal moments that are too large, or that the real one lacks, and can choose the wrong order."], "structure": {"cell": {"a": 7.893, "c": 3.756}, "sites": [["Ce", "4g", 0.1707, 0.6707, 0], ["Mg", "2b", 0, 0, 0.5], ["Cu", "4h", 0.3808, 0.8808, 0.5]], "relaxed_in": "r²SCAN", "starting_structure": "a calculated one from the Materials Project"}, "values": {"plasma_frequency_eV": 2.21, "rms_fermi_velocity_1e5_m_per_s": 2.12, "resistivity_times_mean_free_path_1e-16_ohm_m2": 24.8, "lowest_plasma_frequency_eV": 2.2, "highest_plasma_frequency_eV": 2.23, "resistivity_times_mean_free_path_along_best_axis_1e-16_ohm_m2": 24.4, "resistivity_times_mean_free_path_along_worst_axis_1e-16_ohm_m2": 25.7}, "ground_state": {"method": "r²SCAN", "program": "dft", "energy_above_hull_meV_per_atom": 0, "magnetic_order": "antiferromagnetic"}, "notes_on_the_results": {"notes": ["The plasma frequency is 2.20 eV in the ab plane and 2.23 along c, with a root mean square of 2.21. On their own k-mesh, these sums have 0.97 states per eV and atom at the Fermi level.", "The resistivity times λ is 24.4 × 10⁻¹⁶ Ω m² in the ab plane and 25.7 along c, with a harmonic mean of 24.8."]}, "run_times": {"this_property": ["r²SCAN single point with band energies, 72 runs (20 atoms, 256 k-points, spin-polarised): from 13 min (bands at 160 k-points) to 59 min (bands at 297 k-points) on 16 vCPUs (AMD EPYC), summing to 37 h.", "BoltzTraP2, band interpolation and Boltzmann transport, 5 runs (20 atoms): from 6 s (32 bands, 38 irreducible k-points) to 19 s (34 bands, 1,408 irreducible k-points) on 4 vCPUs, summing to 51 s.", "BoltzTraP2, band interpolation and Boltzmann transport, 2 runs (20 atoms, 34 bands): 88 s (3,828 irreducible k-points) and 8.2 min (10,987 irreducible k-points) on 32 vCPUs.", "Together these used 600 vCPU-hours."]}}